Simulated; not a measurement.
{"formula": "LaGaO3", "space_group": "R-3c", "property": "point defect", "of": {"defect": "La on Ga's site"}, "method": {"name": "r²SCAN supercell at one k-point, searched from several starting structures in PBEsol, corrected for its size, and set against HSE06's band edges", "program": "VASP 6.6.1, with our DFT code for the band edges and the permittivity, and pydefect 0.10.1 for the correction", "known_error": "This sort of defect wasn't checked systematically, but donors' levels deeper than 0.1 eV were 0.4 eV from measured ones on average, and anion vacancies' 0.6 eV, and localised holes were up to 0.8 eV too deep; formation energies were 0.5 eV off for Schottky and Frenkel pairs, nearly all in halides, and a like calculation of neutral oxygen vacancies was 0.8 eV off."}, "notes": ["Charges from +2 to −2 were calculated, in a supercell of 60 atoms whose images lie 9.5 Å apart. There, at one mean-value k-point, away from Γ, VASP relaxed 16 defect structures with PBEsol, and then, with r²SCAN, the best at each charge that the defect held. A relaxation stops, often at its first step in the second functional, once it is predicted to gain under 4 meV more in the first or 8 meV in the second, and that gain is counted. One that runs out of steps may have up to 50 meV left. The size correction (after Kumagai and Oba) uses a static permittivity of 25 to 42 by axis.", "O₂ is taken as no richer than at 1000 K and 1 bar, and all else is at 0 K.", "The remaining notes are on the crystal's structure and ground state.", "The gap in r²SCAN is typically 20 to 30% too narrow, by our tests."], "caution": "Some of these results are doubtful; see the notes after them.", "values": {"host_band_gap_eV": 5.47, "stable_charges": [2, 1, 0, -1], "transition_levels": [{"charges": "+2/+1", "above_valence_band_eV": null, "below_conduction_band_eV": null}, {"charges": "+1/0", "above_valence_band_eV": 1.02, "below_conduction_band_eV": 4.45, "kind": "hole localised at the defect"}, {"charges": "0/-1", "above_valence_band_eV": 5.29, "below_conduction_band_eV": 0.18}], "formation_energy_with_fermi_level_at_valence_band_top_eV": {"+2": 3.04, "+1": 3.14, "0": 4.17, "-1": 9.46, "-2": 15.15}, "formation_energy_with_fermi_level_in_mid_gap_eV": 4.17, "growth_for_these_energies": {"favours_the_defect": "most", "chemical_potentials_from_elements_at_0_K_eV": {"La": -3.83, "Ga": 0.0}, "in_equilibrium_with": ["solid La₄Ga₂O₉ from the Materials Project"]}, "opposite_growth": {"chemical_potentials_from_elements_at_0_K_eV": {"La": -4.5, "Ga": -0.15}, "in_equilibrium_with": ["solid La₃Ga₅O₁₂ from the Materials Project"], "adds_to_formation_energy_eV": 0.52}, "unpaired_electrons": {"+2": 0, "+1": 1, "0": 0, "-1": 1}, "capture_of_a_carrier": {"charge_before": 1, "captures": "electron", "zero_phonon_line_eV": 4.45, "relaxation_energy_eV": 1.34, "mean_phonon_energy_meV": 61, "huang_rhys_factor": null, "classical_barrier_to_nonradiative_capture_eV": 1.81, "emission_peak_if_radiative_eV": 3.11, "emission_width_at_300_K_eV": 0.74}}, "structure": {"cell": {"a": 5.531, "c": 13.351}, "sites": [["La", "6a", 0, 0, 0.25], ["Ga", "6b", 0, 0, 0], ["O", "18e", 0.4389, 0, 0.25]], "relaxed_in": "r²SCAN", "starting_structure": "a calculated one from the Materials Project"}, "ground_state": {"method": "r²SCAN", "program": "our DFT code", "energy_above_hull_meV_per_atom": 0, "magnetic_order": "none"}, "notes_on_the_results": {"notes": ["Aligned by the mean electrostatic potential, HSE06's valence-band top lies 0.75 eV below r²SCAN's, and its conduction-band bottom 0.28 eV above r²SCAN's, whose gap is 4.44 eV with the supercell's settings. Unless it is said below, a deep level stays put while those edges move, so its depth changes by that edge's shift.", "The level (+2/+1) isn't settled, since if the localised hole comes out too deep, it comes out too near the valence band. The crossing (+2/0) doesn't depend on that, and lies 0.56 eV above the valence-band top. At the level (+1/0) the hole is localised on a pair of O that were 2.72 Å apart. Its energy is taken from the orbital that it empties, in the distorted cell with that orbital filled, since r²SCAN would spread it out, and moves with the valence-band top from r²SCAN to HSE06.", "At a charge of 0, it has 6 O at 2.21 to 2.28 Å, where Ga had 6 O at 1.98 Å. At a charge of −1, with one unpaired electron and 79% of the atoms' spin on three La, it has 6 O at 2.23 to 2.34 Å, where Ga had 6 O at 1.98 Å, and lies 0.4 Å off the site, and one O atom has moved 0.8 Å off its site. At a charge of +2, it has 6 O at 2.19 to 2.35 Å, where Ga had 6 O at 1.98 Å, and lies 0.4 Å off the site, and one O atom has moved 2.0 Å off its site. At a charge of +1 the defect has the localised hole. It is shared by two O, which close from 2.72 to 2.18 Å and hold 41% and 35% of its orbital.", "At a charge of +1 the defect can capture an electron from the conduction-band bottom, which frees 4.45 eV. The atoms then move, by 10.0 amu^½ Å in mass-weighted distance, and give 1.34 eV to phonons, so the emission peaks at 3.11 eV. Of that relaxation, 0.36 eV is the correction for the cell's size, mostly for the ions' polarisation beyond it. The motion and its forces are only those within the cell. By the forces that set off that motion, the phonons' mean energy is 61 meV, and so the Huang–Rhys factor is 22. That makes the band 0.67 eV wide at half its height in the cold, and 0.74 eV at 300 K. The two states' parabolas cross 1.8 eV up, which is the classical barrier to capture without light. Any error in HSE06's gap passes into these energies. Stiff modes rule the phonons' mean energy, and far softer ones the atoms' motion, so that Huang–Rhys factor can't be trusted. In our tests in GaN, this method's emission peaks were 0.15 to 0.9 eV too low.", "Where La has a partly filled d or f shell, its levels are less sure, since r²SCAN misplaces such a shell. Much of the conduction-band bottom lies on La, whose 4f levels r²SCAN misplaces, so the defect's levels are less sure than usual.", "By this method a hole also traps itself in the perfect crystal, by 0.34 eV, so no more than the rest of its depth binds it to the defect.", "These numbers aren't settled, and are only for information. Counted from the valence-band top, the runs put the level (+2/+1) at 0.10 eV.", "At a charge of −2, where it isn't stable, the last carriers may be the band's own, which only so small a cell holds near the defect. The level (0/−1) lies inside r²SCAN's own conduction band, and would leave the gap if it moved with that edge to HSE06's. An electron that might trap itself beside it wasn't sought. This La has no valence electron left to give once the defect's charge is 0, so at +2 the further holes are on the host's atoms, some of which may have formed a new bond. Only the nearest neighbours are listed, so longer bonds may be left out. HSE06 often makes so wide a gap too narrow, by a few tenths of an eV or, in the widest, by over 2 eV, so levels may lie further from one edge or both than is given, and one just inside the true gap may be missed. The edges' error also passes into the formation energies of charged states, and of those with a shallow or localised carrier.", "Another form of this crystal is 1 meV per atom lower, so this one may be unstable to a distortion that this supercell can't hold."]}, "run_times": {"this_property": ["Our DFT code, r²SCAN single point (10 atoms, 80 k-points): 5 s on 4 vCPUs (AMD EPYC).", "Our DFT code, HSE06 single point with band energies (10 atoms, 50 k-points, bands at 1 k-point): 29 s on 16 vCPUs (AMD EPYC).", "Our DFT code, r²SCAN single point with band energies (10 atoms, 243 k-points, bands at 4 k-points): 6 s on 4 vCPUs (AMD EPYC).", "Our DFT code, r²SCAN DFPT Γ-point phonons, permittivity and Born charges with their ground state (10 atoms, 80 k-points, further k-points of its own for the field's response): 20 s on 16 vCPUs (AMD EPYC).", "pydefect, finite-size charge corrections, 24 runs: 1 to 4 s each on 4 vCPUs, summing to 56 s.", "Its runs, timed or not, include those on the perfect crystal, and any on an element, but not those behind its hull of competing phases."]}}